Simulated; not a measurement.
{"formula": "Ca(BF4)3", "space_group": "P6_3/m", "property": "orbital make-up of the electronic states", "method": {"name": "r²SCAN, with Löwdin's projections of the states", "program": "our DFT code", "known_error": "In our tests on 61 crystals, our DFT code and VASP agreed within 0.05 eV on a centre and 1 point on a share nine times in ten, but another choice of orbitals often changes a share by 10 to 60% of itself, and typically moves a centre by 0.1 eV, or by 0.3 for an early metal's d and 0.7 for a metal's p."}, "notes": ["Our DFT code projects the states on free atoms' orbitals, made orthogonal by Löwdin's method, and our own script averages over energy, so counts and shares are approximate.", "A shell's centre is the mean energy of the middle 80% of its filled states, over all its element's atoms, and its marks are the means around their 10% and 90% points. Its count includes its share of the bonds, so a formally empty shell has one too.", "What a shell has below the lowest energy that is counted, as in the 2s bands of N, O and F, is left out, so its count can be short.", "Energies are from the Fermi level, and states are counted down to −12 eV. A shell may have gaps between its marks, so its centre is a mean and needn't be a level. Weight in a distant band can pull a mark far out, and the centre too.", "Densities of states are of both spins, and are converged to about 5%, except beside narrow peaks and in dips. Those at the Fermi level are averaged over about 0.1 eV, so beside a steep edge they take in its tail.", "Most metals' empty p shells aren't projected on, so their neighbours' counts and shares take in part of that weight.", "The empty d shell of Ca is projected on for the shares, and not for the counts.", "The d shell of Ca is wide enough to take in part of the neighbours' states, so its weight at the Fermi level can be too high.", "The remaining notes are on the crystal's structure and ground state.", "r²SCAN can give a metal moments that are too large, or that the real one lacks, and can choose the wrong order."], "caution": "The crystal's structure or ground state is in some doubt; see the notes after the results.", "values": {"filled_shells": {"B 2p": {"electrons_per_atom": 0.8, "centre_eV": -4.36, "lower_mark_eV": -4.8, "upper_mark_eV": -3.2}, "F 2p": {"electrons_per_atom": 5.5, "centre_eV": -2.11, "lower_mark_eV": -5.1, "upper_mark_eV": -0.4}}, "states_at_the_fermi_level_per_eV_per_atom": 0.7, "mean_states_per_eV_per_atom_in_ranges_from_the_fermi_level": {"−1.5 to 0 eV": 1.23, "−0.3 to 0 eV": 0.9, "0 to 0.3 eV": 0.21, "0 to 1.5 eV": 0.042}, "shares_at_the_fermi_level_percent": {"F 2p": 100}, "states_at_the_fermi_level_per_eV_per_atom_of_its_element": {"Ca 3d": 0.01, "B 2p": 0.003, "F 2p": 0.93}}, "structure": {"cell": {"a": 8.893, "c": 5.846}, "sites": [["Ca", "2c", "1/3", "2/3", 0.25], ["B", "6h", 0.392, 0.0967, 0.25], ["F", "6h", 0.0285, 0.4712, 0.25], ["F", "6h", 0.2138, 0.0228, 0.25], ["F", "12i", 0.2024, 0.7433, 0.5545]], "relaxed_in": "r²SCAN", "starting_structure": "a calculated one from the Alexandria database"}, "ground_state": {"method": "r²SCAN", "program": "our DFT code", "energy_above_hull_meV_per_atom": 59, "magnetic_order": "ferromagnetic", "kind_of_order_is_decided_in_this_method": false}, "notes_on_the_results": {"notes": ["Within 1.5 eV of the Fermi level the density of states, per eV and atom and averaged over about 0.1 eV, is highest (1.86) at −0.35 eV. It stays above half of that from −0.72 to −0.18 eV. Within 1.5 eV of the Fermi level it is lowest (0.000) at the upper end of that range.", "The remaining notes are on the crystal's structure and ground state.", "The crystal's relaxation moved far from the starting structure.", "The magnetic order is undecided, since a rougher run with opposed spins, which are slight within the atomic spheres, ended near or below parallel spins and wasn't followed up.", "The ground state's Fermi level lies less than 0.1 eV below a gap of about 9.7 eV, with 2 holes between them for every 32 atoms. The crystal's carriers and moments are those of holes in its anions' p bands. A functional without exact exchange spreads such holes too far, and so can a hybrid on the same symmetric structure. A real crystal would probably trap them, on single anions or in bonds between two, and not be a magnetic metal."]}, "run_times": {"this_property": ["Our DFT code, r²SCAN single point with density of states, 2 runs (32 atoms, 150 k-points, 891-point k-mesh for the density of states, spin-polarised): 75 to 76 s each on 16 vCPUs (AMD EPYC).", "Of these, the runs added for the analysis of the shells (methods run: r²SCAN) used 20 vCPU-minutes.", "Of these, the runs added for the analysis of the Fermi level (methods run: r²SCAN) used 20 vCPU-minutes.", "A calculation may also rest on runs that weren't added for it."]}}